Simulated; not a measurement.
{"formula": "BaIr4In2Sn4", "space_group": "I-42m", "property": "electric field gradients and quadrupole couplings", "method": {"name": "r²SCAN", "program": "dft", "known_error": "These runs use's own PAW data, which differ from the ground state's."}, "notes": ["The gradients are for atoms at rest. Vzz is the tensor's principal value of largest size. A coupling is the size of eQVzz/h, for the isotope's tabulated quadrupole moment Q (Stone, IAEA, INDC(NDS)-0833, 2021).", "Spin–orbit coupling is left out, which can move the gradients at and beside Ir, In and Sn. In our tests it moved some heavy elements' by next to nothing, and Bi's in Bi₂Se₃ by over half.", "The remaining notes are on the crystal's structure and ground state.", "In an intermetallic compound, boride, carbide or silicide of a transition metal, the gap in r²SCAN can be too wide as well as too narrow.", "With spin–orbit coupling a gap in r²SCAN is usually too narrow, so it needn't be nearer the real one than the gap without."], "structure": {"cell": {"a": 7.13, "c": 9.623}, "sites": [["Ba", "2a", 0, 0, 0], ["Ir", "8i", 0.1635, 0.1635, 0.4125], ["In", "4c", 0, 0.5, 0], ["Sn", "8i", 0.1822, 0.1822, 0.698]], "relaxed_in": "r²SCAN", "starting_structure": "a calculated one, made by putting other elements into a structure from the Materials Project or the Crystallography Open Database and relaxing it with the learned potential PET-OMat"}, "values": {"sites": {"Ba": {"Vzz_1e21_V_per_m2": 12.4, "asymmetry": 0.0, "isotope": "137Ba", "quadrupole_coupling_size_MHz": 70.6, "highest_NQR_line_MHz": 35.3}, "Ir": {"Vzz_1e21_V_per_m2": -10.7, "asymmetry": 0.38, "Vzz_axis": "towards a neighbouring Sn", "isotope": "191Ir", "quadrupole_coupling_size_MHz": 211, "highest_NQR_line_MHz": 108}, "In": {"Vzz_1e21_V_per_m2": -21.8, "asymmetry": 0.58, "isotope": "115In", "quadrupole_coupling_size_MHz": 406, "highest_NQR_line_MHz": 65.8}, "Sn": {"Vzz_1e21_V_per_m2": -29.9, "asymmetry": 0.11}}}, "ground_state": {"method": "r²SCAN", "program": "dft", "energy_above_hull_meV_per_atom": 0, "magnetic_order": "none"}, "notes_on_the_results": {"notes": ["By Löwdin's projections in the DFT code, Ir's d orbitals hold 8.18 electrons, and dxy + dx²−y² − (dxz + dyz)/2 − dz² is +0.04, with z along the axis of Vzz. These counts move charge from anions to cations, so they compare only between sites with like neighbours, and to about 0.03 electron. A positive imbalance makes Vzz more positive, but uneven p orbitals, which aren't counted, often outweigh it.", "The gradient at Ir is less sure than the known error says.", "The remaining notes are on the crystal's structure and ground state.", "Spin–orbit coupling takes the ground state's density of states at the Fermi level from 0.00 to 0.03 per eV per atom."]}, "run_times": {"this_property": ["r²SCAN single point with electric field gradients (11 atoms, 192 k-points): 51 s on 4 vCPUs (Intel Xeon).", "r²SCAN single point (11 atoms, 192 k-points): 27 s on 4 vCPUs (AMD EPYC).", "Together these used 5.2 vCPU-minutes."]}}